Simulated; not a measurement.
{"property": "formation energy and charge levels of a defect in a 2D semiconductor or insulator", "host": "monolayer SnS (puckered)", "formula": "SnS", "defect": "Mg on a site of Sn", "symbol": "Mg_Sn", "series": ["Atoms on a site of Sn, in monolayer SnS, with what is put in changing", "Monolayers with Mg on the site of a cation, with the host changing"], "method": "Plane-wave PAW DFT in our DFT code, on a free-standing monolayer that repeats only in its plane, with no symmetry and no vibrations. r²SCAN+rVV10 made 73 rough relaxations in a cell of 48 sites at one k-point, from different sites, remade bonds, random moves and net spins, and from the lowest neutral shapes among 120 relaxations in a learned potential. The search had no starts from the learned potential PET-MAD. In 3,051 other cases its starts gave a neutral form over 0.1 eV (4% of a typical gap) below the other first starts' in 1.0%, and such a form of another defect in 2.4%. That test covered only neutral states. r²SCAN+rVV10 relaxed the lowest few at each charge in the main cell of 100 sites at Γ, and HSE06, which has no dispersion here, relaxed the lowest few of those, and each charge's shape at the next. r²SCAN+rVV10 also tried HSE06's lowest. rev-vdW-DF2 relaxed only r²SCAN+rVV10's lowest, or failing that HSE06's. Each of these three functionals has its own lattice, which is held. Forces were brought under 0.025 eV/Å. The charges from −2 to +2 were tried. The screened hybrid is a single point on HSE06's structure. It is r²SCAN with a share of exact exchange that follows the sheet's calculated screening, from 10% at short range to 100% at long range. Spin–orbit coupling is only in the values that name it, which are single points with any moment along the normal. Each listed charge's lowest state in the main cell was tested by our DFT code's search for lower electronic states. A charged cell is corrected to a lone defect by our own form of the dielectric-slab correction (after Komsa and others, Phys. Rev. X 4, 031044), with r²SCAN+rVV10's static polarisabilities and the far atoms' potentials.", "lab_check_and_known_error": "This kind missed its lab check for levels, sites and ionisation energies, and passed it for the type of doping. The levels were measured by tunnelling in Mo and W dichalcogenides on substrates, while these sheets are free, and are themselves uncertain by 0.1 to 0.35 eV. With spin–orbit shifts added, HSE06's one-electron levels missed 21 measured depths by 0.30 eV on average (14% of the gap, against a mark of 10%), mostly by being shallower, and ordered 87% of clearly different pairs rightly. Its charge transition levels missed 12 by 0.29 eV (15%), the screened hybrid's by 0.27 (14%), and both ordered only 55% rightly. HSE06 had the measured type of doping in 24 of 26 cases, and the site, shape or spin in 10 of 14, some of them measured on thicker crystals, and two hosts' ionisation energies missed by 3% on average. Before doubtful measurements were set aside those were 25 of 29, 10 of 15 and, for three hosts, 6%. No formation energy was checked against a measurement. In r²SCAN+rVV10, and mostly in Mo and W dichalcogenides, a cell about twice as large moved formation energies and levels by 0.02 eV on average (under 1% of the mean energy or gap), though a shallow carrier's can move by 0.2. In that functional VASP repeated 49 formation energies to 0.02 eV on average (0.7% of their mean size), and 99 levels to under 0.01 eV (0.3% of the gap). In 59 cases from across this kind, a search with three times the starts found an HSE06 state that was over 0.1 eV lower (4% of a typical gap) at 10 of 195 charges, by up to 0.85 eV, though at none in a Mo or W dichalcogenide.", "definitions": "A defect counts as named while its guests stay near their sites and no other atom leaves its own by most of a bond. Other defects of the same atoms, such as swaps, weren't searched in full. Charge transition levels are thermodynamic, between the lowest shapes and spins found at each charge, and include the weakly screened energy of charging a sheet in vacuum. Of the band gaps, only the screened hybrid's and G₀W₀'s have that energy too, so a level just beyond another method's edge (a negative depth) can be inside a free sheet's gap. The screened hybrid's depths can be a few tenths of an eV too large, as its gap is mostly wider than G₀W₀'s and lacks spin–orbit coupling. A substrate or a dielectric would narrow the gap, and make donors and acceptors shallower. A carrier spreads over the cell if its mean weight on the outer half of the atoms is over 60% of that on all. A charge that is only such a carrier isn't counted, and a method that doesn't hold a charge has no value for its levels. A defect that is positive at mid-gap acts as a donor, and one that is negative as an acceptor, while a neutral one may still be a deep trap. There two charges are given where a level lies within 0.1 eV, and a neutral defect's spread carrier counts as given up. The screening length is 2π times the in-plane polarisability. One-electron levels are Kohn–Sham eigenvalues above that method's valence band, aligned by the far atoms with no charge correction. They're among the ten bands on either side of the last filled one, less those that spread over the cell. Without spin or spin–orbit coupling each holds two electrons. HSE06's solid reservoirs have r²SCAN+rVV10's cells, which are scaled to its own minimum unless they hold layers, chains or molecules. In a limit that is rich in one of the host's elements, the monolayer sets the other's, and no further compound is considered. A method in which the monolayer is unstable against its elements has no such limits. Heights count from the bent sheet, and nearest atoms are in Å from the defect's middle, with z along the normal. Moments are Hirshfeld's. A small v is a vacancy.", "notes": ["Mg_Sn(+2) bends or strains the whole cell, so its energy depends on the cell's size.", "Mg_Sn(+2) fits the model of its charge poorly, so its correction is less sure.", "Mg_Sn(-2) bends or strains the whole cell, so its energy depends on the cell's size.", "Mg_Sn(-2) fits the model of its charge poorly, so its correction is less sure.", "In HSE06 and the screened hybrid the charge +2 is stable over less than 0.15 eV, which is within the method's error.", "In HSE06 the charge -2 is stable over less than 0.15 eV, which is within the method's error."], "host_values": {"lattice_constants_Å": {"HSE06": [3.965, 4.439], "r²SCAN+rVV10": [3.959, 4.353], "rev-vdW-DF2": [4.053, 4.243]}, "bonds_in_HSE06_Å": {"Sn–S": [2.57, 2.66]}, "band_gap_eV": {"HSE06": 2.23, "screened hybrid": 3.08, "r²SCAN+rVV10": 1.87, "rev-vdW-DF2": 1.51, "r²SCAN+rVV10 with spin–orbit coupling": 1.79, "G₀W₀ from r²SCAN, on HSE06's structure": 3.07}, "valence_band_from_the_vacuum_eV": {"HSE06": -5.21, "screened hybrid": -5.67, "r²SCAN+rVV10": -4.95, "rev-vdW-DF2": -4.79, "r²SCAN+rVV10 with spin–orbit coupling": -4.96}, "static_screening_length_in_r²SCAN+rVV10_Å": 79.6, "carriers_trapped_by_the_perfect_sheet": {"about": "In the same cells and methods, the sheet with no defect was searched for a pair of holes or of electrons that traps itself, from joined atoms and broken bonds, and in HSE06 for a single carrier, from a few distortions. A positive depth means that they are lower trapped than in the band, and a negative one that the state is metastable. No barrier to trapping was calculated, and none of this was checked against a measurement.", "states": [{"carriers": "an electron", "structure_in_HSE06": "Of the host's atoms, these have drawn together: S–Sn from 3.37 to 2.67 Å. Of the host's atoms, these have drawn apart: S–Sn from 2.66 to 3.12 Å, S–Sn from 2.66 to 3.15 Å and S–Sn from 2.66 to 3.26 Å. The sheet bends by 0.3 Å across the cell. The largest moment is 0.31 μB, on Sn.", "transition": "(0/-1)", "below_the_conduction_band_eV": {"HSE06": -0.44, "screened hybrid": -0.01}}, {"carriers": "two electrons", "structure_in_HSE06": "Of the host's atoms, these have drawn together: S–Sn from 3.37 to 2.61 Å, S–Sn from 3.37 to 2.69 Å, S–Sn from 3.37 to 2.75 Å and Sn–Sn from 4.16 to 3.01 Å. Of the host's atoms, these have drawn apart: S–Sn from 2.66 to 3.18 Å, S–Sn from 2.66 to 3.24 Å and S–Sn from 2.66 to 3.52 Å. The sheet bends by 0.4 Å across the cell.", "transition": "(0/-2)", "below_the_conduction_band_eV": {"HSE06": -0.16, "screened hybrid": 0.28, "r²SCAN+rVV10": -0.3}}, {"carriers": "a hole", "structure_in_HSE06": "No bond is made or broken. The sheet bends by 0.2 Å across the cell. The largest moment is 0.32 μB, on Sn.", "transition": "(+1/0)", "above_the_valence_band_eV": {"HSE06": -0.15, "screened hybrid": 0.23}}, {"carriers": "two holes", "structure_in_HSE06": "Of the host's atoms, these have drawn together: S–Sn from 3.37 to 2.60 Å (×2). Of the host's atoms, these have drawn apart: S–Sn from 2.66 to 3.47 Å (×2). The sheet bends by 0.5 Å across the cell.", "transition": "(+2/0)", "above_the_valence_band_eV": {"HSE06": -0.08, "screened hybrid": 0.26, "r²SCAN+rVV10": -0.36}}]}, "formation_energy_eV_per_formula_unit": {"HSE06": -0.82, "r²SCAN+rVV10": -0.77, "rev-vdW-DF2": -0.83}}, "formation_energy_when_neutral_eV": {"from hcp Mg and α-Sn": {"HSE06": -1.6, "r²SCAN+rVV10": -1.69, "rev-vdW-DF2": -1.52}, "on the two limits": "They are lower bounds, since a guest's own compounds with the host's elements may form first, which can raise them by several eV.", "Sn-rich, with Mg from hcp Mg": {"HSE06": -1.6, "r²SCAN+rVV10": -1.69, "rev-vdW-DF2": -1.52}, "S-rich, with Mg from hcp Mg": {"HSE06": -2.42, "r²SCAN+rVV10": -2.46, "rev-vdW-DF2": -2.36}}, "charge_with_the_Fermi_level_at_mid_gap": {"HSE06": "0", "screened hybrid": "0", "r²SCAN+rVV10": "0", "rev-vdW-DF2": "0"}, "charges_stable_within_the_gap": {"HSE06": [2, 0, -2], "screened hybrid": [2, 0, -2]}, "charge_transition_levels": [{"transition": "(+2/+1)", "caution": "Some of these results are doubtful; see the notes after them.", "from_the_vacuum_eV": {"HSE06": -5.04, "screened hybrid": -5.2, "r²SCAN+rVV10": -5.22, "r²SCAN+rVV10 with spin–orbit coupling": -5.23}, "above_the_valence_band_eV": {"HSE06": 0.17, "screened hybrid": 0.47, "r²SCAN+rVV10": -0.26, "r²SCAN+rVV10 with spin–orbit coupling": -0.27}, "below_the_conduction_band_eV": {"HSE06": 2.06, "screened hybrid": 2.61, "r²SCAN+rVV10": 2.13, "r²SCAN+rVV10 with spin–orbit coupling": 2.05}, "notes_on_the_results": {"caution": ["At the charge +1 the carrier is lower when spread over the cell in r²SCAN+rVV10, where a higher state that holds it is counted. In HSE06 the charge +1 is never the lowest (negative U)."]}}, {"transition": "(+1/0)", "caution": "Some of these results are doubtful; see the notes after them.", "from_the_vacuum_eV": {"HSE06": -5.23, "screened hybrid": -5.31, "r²SCAN+rVV10": -5.19, "r²SCAN+rVV10 with spin–orbit coupling": -5.2}, "above_the_valence_band_eV": {"HSE06": -0.02, "screened hybrid": 0.36, "r²SCAN+rVV10": -0.24, "r²SCAN+rVV10 with spin–orbit coupling": -0.24}, "below_the_conduction_band_eV": {"HSE06": 2.25, "screened hybrid": 2.72, "r²SCAN+rVV10": 2.11, "r²SCAN+rVV10 with spin–orbit coupling": 2.03}, "notes_on_the_results": {"caution": ["In HSE06 and the screened hybrid the perfect sheet's own level for trapped holes is deeper than this one or within 0.2 eV of it, so in this step the defect holds them little better, if at all. At the charge +1 the carrier is lower when spread over the cell in r²SCAN+rVV10, where a higher state that holds it is counted. In HSE06 the charge +1 is never the lowest (negative U)."]}}, {"transition": "(0/-1)", "from_the_vacuum_eV": {"HSE06": -3.03, "screened hybrid": -3.08, "r²SCAN+rVV10": -3.02, "r²SCAN+rVV10 with spin–orbit coupling": -3.04}, "above_the_valence_band_eV": {"HSE06": 2.18, "screened hybrid": 2.59, "r²SCAN+rVV10": 1.94, "r²SCAN+rVV10 with spin–orbit coupling": 1.92}, "below_the_conduction_band_eV": {"HSE06": 0.05, "screened hybrid": 0.49, "r²SCAN+rVV10": -0.07, "r²SCAN+rVV10 with spin–orbit coupling": -0.14}, "notes_on_the_results": {"caution": ["In HSE06 the charge -1 is never the lowest (negative U)."]}}, {"transition": "(-1/-2)", "from_the_vacuum_eV": {"HSE06": -3.06, "screened hybrid": -3.11, "r²SCAN+rVV10": -3.02, "r²SCAN+rVV10 with spin–orbit coupling": -3.04}, "above_the_valence_band_eV": {"HSE06": 2.15, "screened hybrid": 2.56, "r²SCAN+rVV10": 1.94, "r²SCAN+rVV10 with spin–orbit coupling": 1.92}, "below_the_conduction_band_eV": {"HSE06": 0.08, "screened hybrid": 0.52, "r²SCAN+rVV10": -0.07, "r²SCAN+rVV10 with spin–orbit coupling": -0.13}, "notes_on_the_results": {"caution": ["In HSE06 the charge -1 is never the lowest (negative U)."]}}, {"transition": "(+2/0)", "from_the_vacuum_eV": {"HSE06": -5.13, "screened hybrid": -5.25, "r²SCAN+rVV10": -5.2, "rev-vdW-DF2": -5.13, "r²SCAN+rVV10 with spin–orbit coupling": -5.21}, "above_the_valence_band_eV": {"HSE06": 0.08, "screened hybrid": 0.42, "r²SCAN+rVV10": -0.25, "rev-vdW-DF2": -0.34, "r²SCAN+rVV10 with spin–orbit coupling": -0.25}, "below_the_conduction_band_eV": {"HSE06": 2.15, "screened hybrid": 2.66, "r²SCAN+rVV10": 2.12, "rev-vdW-DF2": 1.85, "r²SCAN+rVV10 with spin–orbit coupling": 2.04}, "notes_on_the_results": {"caution": ["In HSE06 and the screened hybrid the perfect sheet's own level for trapped holes is deeper than this one or within 0.2 eV of it, so in this step the defect holds them little better, if at all."]}}, {"transition": "(0/-2)", "from_the_vacuum_eV": {"HSE06": -3.05, "screened hybrid": -3.09, "r²SCAN+rVV10": -3.02, "rev-vdW-DF2": -2.95, "r²SCAN+rVV10 with spin–orbit coupling": -3.04}, "above_the_valence_band_eV": {"HSE06": 2.16, "screened hybrid": 2.58, "r²SCAN+rVV10": 1.94, "rev-vdW-DF2": 1.84, "r²SCAN+rVV10 with spin–orbit coupling": 1.92}, "below_the_conduction_band_eV": {"HSE06": 0.07, "screened hybrid": 0.5, "r²SCAN+rVV10": -0.07, "rev-vdW-DF2": -0.33, "r²SCAN+rVV10 with spin–orbit coupling": -0.14}}], "agreement_of_the_methods": "HSE06, r²SCAN+rVV10 and rev-vdW-DF2 agree on the sign of the formation energy from the elements, and span 0.17 eV, or 10% of the largest. HSE06, screened hybrid, r²SCAN+rVV10 and rev-vdW-DF2 agree on its charge at mid-gap. From the vacuum, the 3 functionals' (+2/+1) levels span 0.18 eV, or 8% of HSE06's gap. From the vacuum, the 3 functionals' (+1/0) levels span 0.12 eV, or 5% of HSE06's gap. From the vacuum, the 3 functionals' (0/-1) levels span 0.06 eV, or 3% of HSE06's gap. From the vacuum, the 3 functionals' (-1/-2) levels span 0.09 eV, or 4% of HSE06's gap. From the vacuum, the 4 functionals' (+2/0) levels span 0.12 eV, or 5% of HSE06's gap. From the vacuum, the 4 functionals' (0/-2) levels span 0.14 eV, or 6% of HSE06's gap.", "states": [{"charge": 2, "method": "HSE06", "net_spin_μB": 0, "structure": "One Mg lies 0.63 Å inwards and 0.47 Å sideways from a site of Sn, with 5 S at 2.43, 2.51, 2.61, 2.70 and 2.77 Å. Of the host's atoms, these have drawn together: S–Sn from 3.37 to 2.45 Å and S–Sn from 3.37 to 2.75 Å. Of the host's atoms, these have drawn apart: S–Sn from 2.66 to 3.91 Å. The sheet bends by 0.6 Å across the cell.", "Bader_charges_e": ["Mg +1.68"], "one_electron_levels_in_the_gap_eV": {"HSE06": ["1.83: empty, 51% on S, 48% on Sn"], "r²SCAN+rVV10 with spin–orbit coupling": ["1.12 (×2): empty"]}, "charge_correction_eV": 1.97, "nearest_atoms": ["Mg 0.00 0.00 0.32", "S 1.68 -1.81 0.80", "S -2.06 -1.54 0.76", "S 0.05 0.17 -2.10", "S -1.76 2.05 0.40", "S 1.86 2.04 0.54", "Sn 2.14 1.77 -2.06", "Sn -1.82 1.96 -2.23", "Sn 1.93 -2.63 -1.62", "Sn 3.83 -0.36 1.17", "Sn -1.98 -2.71 -1.73"]}, {"charge": 1, "method": "HSE06", "net_spin_μB": 1, "structure": "One Mg lies 0.66 Å inwards and 0.34 Å sideways from a site of Sn, with 5 S at 2.42, 2.52, 2.55, 2.74 and 2.88 Å. The sheet bends by 0.5 Å across the cell.", "largest_moments_μB": ["Sn 0.37", "S 0.12", "S 0.12", "S 0.08", "S 0.06", "S 0.06"], "Bader_charges_e": ["Mg +1.68"], "one_electron_levels_in_the_gap_eV": {"HSE06": ["0.81: down, empty, 52% on S, 47% on Sn"], "r²SCAN+rVV10 with spin–orbit coupling": ["0.32: empty"]}, "charge_correction_eV": 0.49, "nearest_atoms": ["Mg 0.00 0.00 0.41", "S 1.75 -1.76 0.84", "S -1.94 -1.62 0.79", "S -0.03 0.26 -2.00", "S 1.73 2.12 0.67", "S -1.95 2.11 0.58", "Sn 2.01 1.91 -1.92", "Sn -1.96 2.00 -2.04", "Sn 1.94 -2.52 -1.60", "Sn -2.00 -2.55 -1.67", "Sn 3.84 -0.25 1.21", "Sn -3.96 -0.15 0.66"]}, {"charge": 0, "method": "HSE06", "net_spin_μB": 0, "structure": "One Mg lies 0.67 Å inwards and 0.22 Å sideways from a site of Sn, with 5 S at 2.42, 2.52 (×2), 2.87 and 2.89 Å. The sheet bends by 0.3 Å across the cell.", "Bader_charges_e": ["Mg +1.67"], "one_electron_levels_in_the_gap_eV": {"HSE06": [], "r²SCAN+rVV10 with spin–orbit coupling": []}, "nearest_atoms": ["Mg 0.00 0.00 0.50", "S -0.01 0.31 -1.90", "S -1.84 -1.68 0.87", "S 1.83 -1.69 0.87", "S 1.81 2.22 0.74", "S -1.83 2.22 0.73", "Sn 2.02 2.00 -1.85", "Sn -2.03 2.00 -1.85", "Sn 1.98 -2.40 -1.59", "Sn -1.98 -2.40 -1.59", "Sn -3.91 -0.15 1.23", "Sn 3.90 -0.15 1.23"]}, {"charge": -1, "method": "HSE06", "net_spin_μB": 1, "structure": "One S lies 0.12 Å outwards and 1.02 Å sideways from a site of S, with 1 Mg at 2.47 Å and 2 Sn at 2.58 and 2.60 Å. From it, that site's other neighbours are 1 Sn at 3.63 Å. One Mg lies 0.70 Å inwards and 0.10 Å sideways from a site of Sn, with 4 S at 2.45, 2.47 (×2) and 2.53 Å. Around a taken site of S, Sn–Sn has closed from 3.96 to 3.41 Å. Those two sites are 3.38 Å apart. The sheet bends by 0.2 Å across the cell.", "largest_moments_μB": ["Sn 0.41", "Sn 0.20"], "Bader_charges_e": ["S -1.21", "Mg +1.67"], "one_electron_levels_in_the_gap_eV": {"HSE06": ["1.19: up, filled, 69% on Sn, 29% on S", "2.08: down, empty, 68% on Sn, 31% on S"], "r²SCAN+rVV10 with spin–orbit coupling": ["1.02: filled"]}, "charge_correction_eV": 0.52, "nearest_atoms": ["S -0.75 0.94 1.04", "Mg 0.75 -0.94 0.54", "Sn 0.37 3.26 1.46", "S 0.86 -0.48 -1.86", "S 2.68 -2.45 0.89", "S -1.12 -2.63 0.85", "Sn -1.14 1.19 -1.50", "Sn -3.01 3.76 1.43", "Sn -3.08 -0.93 1.31", "S 2.71 1.57 0.86", "S 0.65 3.97 -1.00", "Sn 2.79 -3.06 -1.61", "S -3.20 -0.51 -1.22", "Sn -1.23 -3.14 -1.65", "S -3.18 4.16 -1.08", "S -4.99 1.84 1.03", "Sn 2.81 1.32 -1.70", "Sn 4.66 -0.78 1.27"], "next_states_found": [{"higher_by_eV": {"HSE06": 0.03}, "net_spin_μB": 1, "structure": "One Mg lies 0.71 Å inwards from a site of Sn, with 4 S at 2.45, 2.49 (×2) and 2.54 Å. Of the host's atoms, these have drawn together: S–Sn from 3.37 to 2.71 Å. Of the host's atoms, these have drawn apart: S–Sn from 2.66 to 3.59 Å and S–Sn from 2.66 to 3.72 Å. The sheet bends by 0.3 Å across the cell."}]}, {"charge": -2, "method": "HSE06", "net_spin_μB": 0, "structure": "One S lies 0.11 Å outwards and 1.04 Å sideways from a site of S, with 1 Mg at 2.47 Å and 2 Sn at 2.56 and 2.63 Å. One Sn lies 0.41 Å outwards and 0.98 Å sideways from a site of Sn, with 2 S at 2.58 and 2.70 Å and 1 Sn at 2.98 Å. From it, that site's other neighbours are 1 S at 4.07 Å. One Mg lies 0.70 Å inwards and 0.10 Å sideways from a site of Sn, with 5 S at 2.45, 2.47, 2.49, 2.58 and 2.88 Å. Of the host's atoms, these have drawn together: S–Sn from 3.37 to 2.76 Å. Of the host's atoms, these have drawn apart: S–Sn from 2.66 to 3.45 Å. The sheet bends by 0.5 Å across the cell.", "Bader_charges_e": ["S -1.19", "Sn +0.52", "Mg +1.67"], "one_electron_levels_in_the_gap_eV": {"HSE06": ["1.11: filled, 79% on Sn, 20% on S"], "r²SCAN+rVV10 with spin–orbit coupling": ["1.01 (×2): filled"]}, "charge_correction_eV": 2.08, "nearest_atoms": ["S 0.09 -0.48 1.25", "Sn -1.71 2.79 2.20", "Mg 1.62 -2.31 0.61", "S -2.34 2.58 -0.30", "Sn 1.10 1.84 1.95", "Sn -0.34 -0.11 -1.26", "S 1.60 -1.88 -1.80", "S 3.45 -3.99 0.85", "S -0.28 -4.04 0.90", "S -0.54 5.07 1.33", "S 3.62 -0.26 0.88", "Sn -2.20 -2.33 1.46", "S -4.55 0.02 1.34", "S 1.43 2.58 -0.52", "S -4.47 5.01 1.45", "S -2.39 -1.84 -1.04", "Sn 3.66 -0.25 -1.66", "Sn 3.52 -4.52 -1.66", "Sn -4.30 4.27 -0.98", "Sn -0.46 -4.50 -1.59", "Sn -0.49 4.21 -1.15", "Sn 5.43 -2.32 1.22", "Sn -6.34 1.84 1.76", "Sn -4.37 -0.06 -1.18"], "next_states_found": [{"higher_by_eV": {"HSE06": 0.04}, "net_spin_μB": 0, "structure": "One Sn lies 0.31 Å outwards and 1.09 Å sideways from a site of Sn, with 2 S at 2.62 and 2.66 Å and 1 Sn at 3.05 Å. From it, that site's other neighbours are 1 S at 3.82 Å. One S lies 0.27 Å outwards and 1.17 Å sideways from a site of S, with 1 Mg at 2.44 Å and 3 Sn at 2.58, 2.66 and 2.84 Å. From it, that site's other neighbours are 1 Sn at 3.96 Å. One Mg lies 0.67 Å inwards and 0.13 Å sideways from a site of Sn, with 4 S at 2.45 (×2), 2.46 and 2.57 Å. Of the host's atoms, these have drawn together: S–Sn from 3.37 to 2.79 Å. The sheet bends by 0.4 Å across the cell."}]}], "run_times": ["r²SCAN+rVV10 single point in our DFT code (48 atoms): 20 s on 4 vCPUs (AMD EPYC).", "r²SCAN+rVV10 rough relaxations of the search, up to eight in turn, in our DFT code, 17 runs (48 atoms): 49 to 1,076 s each on 4 vCPUs (AMD EPYC 9755).", "relaxations with a learned potential, and not DFT (48 atoms): 5 s on one shared H100.", "r²SCAN+rVV10 single point in our DFT code, 7 runs (100 atoms): 27 to 156 s each on 16 vCPUs (AMD EPYC, AMD EPYC 9755).", "r²SCAN+rVV10 relaxation in our DFT code, 10 runs (100 atoms): 115 to 333 s each on 16 vCPUs (AMD EPYC 9755).", "HSE06 single point in our DFT code (100 atoms): 14 s on one H100.", "HSE06 relaxation in our DFT code, 15 runs (100 atoms): 12 to 37 s each on one H100.", "HSE06 search for a lower electronic state in our DFT code, 7 runs (100 atoms): 26 to 53 s each on one H100.", "r²SCAN+rVV10 search for a lower electronic state in our DFT code, 5 runs (100 atoms): 181 to 322 s each on 16 vCPUs (AMD EPYC 9755, Intel Xeon 6975P-C).", "screened hybrid single point in our DFT code (100 atoms): 29 s on one H100.", "screened hybrid single point with a search for a lower electronic state in our DFT code, 5 runs (100 atoms): 36 to 88 s each on one H100.", "rev-vdW-DF2 single point in our DFT code (100 atoms): 29 s on 16 vCPUs (AMD EPYC).", "rev-vdW-DF2 relaxation with a search for a lower electronic state in our DFT code, 5 runs (100 atoms): 129 to 495 s each on 16 vCPUs (AMD EPYC 9755, Intel Xeon 6975P-C).", "r²SCAN+rVV10 spin–orbit single point in our DFT code (100 atoms): 15 s on one H200.", "r²SCAN+rVV10 spin–orbit single point with a search for a lower electronic state in our DFT code, 5 runs (100 atoms): 11 to 30 s each on one H100."]}